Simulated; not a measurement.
{"formula": "BAs", "crystal": "BAs", "space_group": "F-43m", "property": "how much a point defect lowers the lattice thermal conductivity", "of": {"defect": "Cl between the atoms", "charge": 1, "unpaired_electrons": 0, "masses_amu": {"Cl": 35.4}, "1e20_per_cm3_as_percent_of_the_atoms": 0.14}, "series": ["Defects between the atoms in BAs, at a charge of +1, as scatterers of heat", "Cl between the atoms in BAs, at each charge, as a scatterer of heat", "Cl between the atoms in different crystals, at a charge of +1, as a scatterer of heat"], "method": {"programs": "VASP 6.6.1 for the forces, phono3py 4.13 for three-phonon scattering and the Boltzmann equation, FourPhonon 1.3 for four-phonon scattering, and our own scripts for the sum over the three lowest branches, isotope scattering (by Tamura's formula), relaxations, force constants and T-matrix", "steps": ["The defect's spin and starting structure were taken from a separate search of ours in VASP, among several structures.", "It was relaxed in r²SCAN in supercells of 64 and 216 sites, and from r²SCAN's structure in HSE06 and in PBEsol in 64, each at that method's own lattice constants, in a uniform background charge. Since one k-point can distort a defect in the small supercell, r²SCAN relaxed it there with 4 symmetric ones, and the force that one alone then leaves was taken out of the other two methods' relaxations. Its distances and stretching constants are given for the large supercell in r²SCAN, and for the small one in the other two.", "In each of those, force constants were calculated for the guest and its first neighbours, and for any far-moved or spin-bearing atoms and their neighbours, by moves of ±0.02 Å, with symmetry used for equivalent atoms. In r²SCAN's small supercell that was done for the nearest 18 atoms, out to about the second neighbours, and every method takes the outer ones' part from there. HSE06 and PBEsol take the change from the small supercell to the large one from r²SCAN. Further out, to about 9 Å, the change in the force constants comes from the defect's strain and the pure crystal's third-order constants.", "Each phonon's rate of scattering is the T-matrix's, which holds to all orders for one defect in an endless crystal (after Mingo and others, 2010). It's averaged over the defect's orientations, multiplied by the concentration, and added to the phonon's other rates. A rate that is given for a frequency is a weighted mean over the phonons within about 12% of it, each scaled to it as the fourth power (or within about 20% and as the square, for the pure crystal's). So near a sharp resonance it can be far from the rate at that very frequency. Mass and bonds interfere, so their separate parts don't add up to the whole. A resonance here is a frequency at which one scattering channel's phase shift rises through an odd multiple of π/2, where that channel scatters as strongly as it can. It may be sharp or very broad, and is counted only if the shift goes on by at least 0.1π before it falls back. The shifts are found with the crystal's spectrum smoothed over about 0.2% of its highest frequency, so a resonance that needs a sharper feature of that spectrum, such as a flat band's edge, isn't counted. In 200 tests on coarser grids of frequencies and wavevectors, 96% gave the same result within 3%. In the others the lowest resonance moved by up to 60%, or was found on only one grid.", "The pure crystal was relaxed in each method, at 0 K and with no thermal expansion. HSE06's was relaxed in r²SCAN with the hybrid's change in the forces and stress added, as found in a supercell of 64 atoms.", "Its harmonic force constants come from moving each atom by ±0.02 Å, in r²SCAN in a supercell of 216 atoms. HSE06's and PBEsol's are those, plus the method's own difference from r²SCAN in 64 atoms. Each supercell has one k-point, away from Γ, and a cutoff of 420 eV. The dipoles' long-range part has VASP's Born charges in PBEsol, and the electronic permittivity in r²SCAN from our DFT code.", "Its third- and fourth-order constants were fitted to the forces in small, randomly shaken supercells, in r²SCAN and in PBEsol. HSE06 has no fit of its own. It takes r²SCAN's, with the third order multiplied by 1.04, the ratio of the two methods' cubic forces in one shaken supercell.", "The conductivity is the lattice's alone, with three-phonon, four-phonon and natural isotope scattering, and is a mean over directions unless one is named. Relaxation times were summed over a mesh of 29,791 wavevectors, except in the three lowest branches, which our own script summed over 6,000 distinct ones that crowd towards Γ. There the three- and four-phonon rates are interpolated, with the three-phonon ones near Γ calculated on meshes two and four times as fine. For longer waves than were calculated, both are taken to fall as the square of the frequency. What the full solution of the Boltzmann equation adds to the relaxation times' result was taken from a mesh of 9,261 wavevectors, and the tunnelling between branches was added."], "known_error": "This method missed our pass mark against measurements at 300 K. For 11 impurities that give few free carriers, r²SCAN's added thermal resistivity is typically off by a factor of 1.6, either way, where the mark was 1.5. The worst three are off by 2.5 to 3, and the conductivity itself typically by 22%. Of 21 pairs of their samples that differ clearly, 15 are in the right order. A twelfth impurity gave no result. No interstitial is in that check. It's much worse for dopants that give free carriers. For five in Si, 3C-SiC and GaN, the measured added resistivity is typically four times r²SCAN's, and can be far more, probably because the carriers' own scattering is left out. So these values aren't those of a crystal with that many free carriers. The change in the force constants is cut off beyond the nearest atoms, in every method alike. Against r²SCAN's own forces for a frozen sound wave, on ten dopants, that put the bonds' part of the scattering off by about 10% in the middle of the acoustic band, and by a typical factor of 1.5 (2.7 at worst) at the lowest frequencies tested, either way. Against published calculations of 12 defects, r²SCAN's added resistivity is within 40% for nine. For three shallow dopants it's about two to four times smaller than theirs, which we haven't explained."}, "results": {"r²SCAN": {"mean_conductivity_at_300_K_without_free_carriers_W_per_m_K": {"pure": 1450, "1e17 per cm³": 1410, "1e18 per cm³": 1190, "1e19 per cm³": 533, "1e20 per cm³": 139, "1e21 per cm³": 46.2}, "defects_per_cm3_that_lower_it_by": {"a tenth": 5.1e+17, "half": 5.4e+18}, "with_1e20_defects_per_cm3": {"fall_at_300_K_percent": 90, "added_thermal_resistivity_at_300_K_m_K_per_kW": 6.5, "conductivity_at_300_K_with_part_of_the_scattering_W_per_m_K": {"the change of the bonds alone, as if the guest had no mass": 130}, "other_conductivities_W_per_m_K": {"at 200 K": {"pure": 2620, "with_defects": 185}, "at 400 K": {"pure": 882, "with_defects": 118}, "at 600 K": {"pure": 435, "with_defects": 95.3}, "with boundaries that limit free paths to 20 nm, at 300 K": {"pure": 24.7, "with_defects": 17.9}, "with boundaries that limit free paths to 100 nm, at 300 K": {"pure": 111, "with_defects": 44.9}, "with boundaries that limit free paths to 1000 nm, at 300 K": {"pure": 617, "with_defects": 85.4}}, "below_which_half_of_the_heat_is_carried_by_relaxation_times_at_300_K": {"frequency_THz": {"pure": 5.7}, "free_path_nm": {"pure": 870}}, "mean_scattering_rates_of_phonons_at_300_K_per_ns": {"1.5 THz": {"by_the_defects": 0.99, "by_their_bonds_alone": 0.27, "in_the_pure_crystal": 3.8}, "2 THz": {"by_the_defects": 99, "by_their_bonds_alone": 1.3, "in_the_pure_crystal": 7.9}, "3 THz": {"by_the_defects": 6.7, "by_their_bonds_alone": 70, "in_the_pure_crystal": 8.1}, "4 THz": {"by_the_defects": 58, "by_their_bonds_alone": 47, "in_the_pure_crystal": 4.7}, "6 THz": {"by_the_defects": 65, "by_their_bonds_alone": 62, "in_the_pure_crystal": 3.8}, "8 THz": {"by_the_defects": 65, "by_their_bonds_alone": 74, "in_the_pure_crystal": 9.2}}}, "lowest_resonance": {"frequency_THz": 1.9}, "the_guest's_neighbours": [{"to": "1 B", "distance_Å": 1.77, "stretching_constant_eV_per_Å2": 15.4}, {"to": "1 As", "distance_Å": 2.09, "stretching_constant_eV_per_Å2": 17.1}, {"to": "1 B", "distance_Å": 2.49, "stretching_constant_eV_per_Å2": 3.6}, {"to": "1 As", "distance_Å": 2.52, "stretching_constant_eV_per_Å2": 6.5}], "principal_stiffnesses_against_moving_that_atom_alone_eV_per_Å2": {"Cl": [2.5, 14.2, 39.8]}}, "HSE06": {"mean_conductivity_at_300_K_without_free_carriers_W_per_m_K": {"pure": 1620, "1e17 per cm³": 1580, "1e18 per cm³": 1320, "1e19 per cm³": 573, "1e20 per cm³": 148, "1e21 per cm³": 47.9}, "defects_per_cm3_that_lower_it_by": {"a tenth": 4.8e+17, "half": 5e+18}, "with_1e20_defects_per_cm3": {"fall_at_300_K_percent": 91, "added_thermal_resistivity_at_300_K_m_K_per_kW": 6.1, "conductivity_at_300_K_with_part_of_the_scattering_W_per_m_K": {"the change of the bonds alone, as if the guest had no mass": 139}, "other_conductivities_W_per_m_K": {"at 200 K": {"pure": 2810, "with_defects": 197}, "at 400 K": {"pure": 1010, "with_defects": 126}, "at 600 K": {"pure": 505, "with_defects": 102}, "with boundaries that limit free paths to 20 nm, at 300 K": {"pure": 25.3, "with_defects": 18.4}, "with boundaries that limit free paths to 100 nm, at 300 K": {"pure": 114, "with_defects": 46.6}, "with boundaries that limit free paths to 1000 nm, at 300 K": {"pure": 657, "with_defects": 90.2}}, "below_which_half_of_the_heat_is_carried_by_relaxation_times_at_300_K": {"frequency_THz": {"pure": 5.8}, "free_path_nm": {"pure": 960}}, "mean_scattering_rates_of_phonons_at_300_K_per_ns": {"1.5 THz": {"by_the_defects": 1.1, "by_their_bonds_alone": 0.26, "in_the_pure_crystal": 3.2}, "2 THz": {"by_the_defects": 98, "by_their_bonds_alone": 1.3, "in_the_pure_crystal": 6.8}, "3 THz": {"by_the_defects": 6.0, "by_their_bonds_alone": 77, "in_the_pure_crystal": 7.6}, "4 THz": {"by_the_defects": 53, "by_their_bonds_alone": 43, "in_the_pure_crystal": 4.7}, "6 THz": {"by_the_defects": 64, "by_their_bonds_alone": 61, "in_the_pure_crystal": 3.5}, "8 THz": {"by_the_defects": 65, "by_their_bonds_alone": 72, "in_the_pure_crystal": 8.4}}}, "lowest_resonance": {"frequency_THz": 1.9}, "the_guest's_neighbours": [{"to": "1 B", "distance_Å": 1.75, "stretching_constant_eV_per_Å2": 17.5}, {"to": "1 As", "distance_Å": 2.08, "stretching_constant_eV_per_Å2": 18.9}, {"to": "1 B", "distance_Å": 2.46, "stretching_constant_eV_per_Å2": 3.8}, {"to": "1 As", "distance_Å": 2.48, "stretching_constant_eV_per_Å2": 7.5}], "principal_stiffnesses_against_moving_that_atom_alone_eV_per_Å2": {"Cl": [2.6, 15.0, 41.7]}}, "PBEsol": {"mean_conductivity_at_300_K_without_free_carriers_W_per_m_K": {"pure": 1250, "1e17 per cm³": 1230, "1e18 per cm³": 1060, "1e19 per cm³": 513, "1e20 per cm³": 139, "1e21 per cm³": 43.6}, "defects_per_cm3_that_lower_it_by": {"a tenth": 6.3e+17, "half": 6.6e+18}, "with_1e20_defects_per_cm3": {"fall_at_300_K_percent": 89, "added_thermal_resistivity_at_300_K_m_K_per_kW": 6.4, "conductivity_at_300_K_with_part_of_the_scattering_W_per_m_K": {"the change of the bonds alone, as if the guest had no mass": 130}, "other_conductivities_W_per_m_K": {"at 200 K": {"pure": 2250, "with_defects": 184}, "at 400 K": {"pure": 770, "with_defects": 117}, "at 600 K": {"pure": 382, "with_defects": 94.1}, "with boundaries that limit free paths to 20 nm, at 300 K": {"pure": 24.3, "with_defects": 17.6}, "with boundaries that limit free paths to 100 nm, at 300 K": {"pure": 108, "with_defects": 44.2}, "with boundaries that limit free paths to 1000 nm, at 300 K": {"pure": 569, "with_defects": 84.7}}, "below_which_half_of_the_heat_is_carried_by_relaxation_times_at_300_K": {"frequency_THz": {"pure": 5.4}, "free_path_nm": {"pure": 840}}, "mean_scattering_rates_of_phonons_at_300_K_per_ns": {"1.5 THz": {"by_the_defects": 7.4, "by_their_bonds_alone": 0.45, "in_the_pure_crystal": 3.5}, "2 THz": {"by_the_defects": 7.9, "by_their_bonds_alone": 2.9, "in_the_pure_crystal": 7.3}, "3 THz": {"by_the_defects": 8.1, "by_their_bonds_alone": 77, "in_the_pure_crystal": 6.9}, "4 THz": {"by_the_defects": 67, "by_their_bonds_alone": 54, "in_the_pure_crystal": 4.9}, "6 THz": {"by_the_defects": 65, "by_their_bonds_alone": 60, "in_the_pure_crystal": 4.0}, "8 THz": {"by_the_defects": 64, "by_their_bonds_alone": 72, "in_the_pure_crystal": 11}}}, "lowest_resonance": {"frequency_THz": 1.7}, "the_guest's_neighbours": [{"to": "1 B", "distance_Å": 1.76, "stretching_constant_eV_per_Å2": 16.1}, {"to": "1 As", "distance_Å": 2.11, "stretching_constant_eV_per_Å2": 16.4}, {"to": "1 B", "distance_Å": 2.45, "stretching_constant_eV_per_Å2": 3.3}, {"to": "1 As", "distance_Å": 2.49, "stretching_constant_eV_per_Å2": 7.0}], "principal_stiffnesses_against_moving_that_atom_alone_eV_per_Å2": {"Cl": [2.4, 13.5, 37.2]}}}, "agreement": "At 300 K, 1e20 of these defects per cm³ lower the mean conductivity by 90% in r²SCAN, 91% in HSE06 and 89% in PBEsol. So the methods agree closely on the added resistivity, whose largest value is 1.06 times the smallest. The lowest resonance is at 1.9 THz in r²SCAN, 1.9 THz in HSE06 and 1.7 THz in PBEsol.", "structure": {"host": {"cell_in_Å": {"r²SCAN": {"a": 4.787}, "HSE06": {"a": 4.768}, "PBEsol": {"a": 4.778}}, "sites_in_r²SCAN": [["B", "4a", 0.0, 0.0, 0.0], ["As", "4c", 0.25, 0.25, 0.25]], "starting_structure": "a measured one from the Crystallography Open Database"}, "the_guest's_place_in_r²SCAN_as_fractions_of_the_cell": [0.499, 0.135, 0.716], "nearby_atoms_in_r²SCAN_in_Å_from_the_guest_with_x_along_a_and_y_in_the_plane_of_a_and_b": [["Cl", 0.0, 0.0, 0.0], ["B", -0.37, -1.02, -1.4], ["As", 1.74, 1.01, 0.56], ["B", 0.09, 1.95, 1.55], ["As", -1.41, -2.09, 0.09], ["As", -1.33, 0.49, -2.41], ["B", -2.41, -0.68, 1.34], ["As", -1.17, 0.57, 2.58], ["B", 2.56, -0.61, 1.47], ["B", -2.37, 1.7, -1.05], ["As", -1.15, 2.95, 0.18], ["As", 1.19, -1.92, -2.3], ["B", -0.02, -3.05, 1.31], ["As", 1.19, -1.8, 2.52], ["B", 2.53, 1.87, -1.06], ["As", -3.59, 0.53, 0.15]]}, "notes": {"on all the methods": ["These values are for this defect alone, spread at random, with no clusters or precipitates. The higher concentrations may be far more than the crystal can dissolve.", "A charged defect comes with free carriers or with other defects that balance its charge, and their own scattering is left out, as is any heat that carriers conduct. For a shallow dopant, the free carriers can scatter more than the dopant does.", "Spin–orbit coupling is left out.", "In r²SCAN, the added resistivity at 1e20 per cm³ changes by 4.1% without the finest mesh of wavevectors, by relaxation times, and by 0.63% if the second neighbours' own force constants come from the strain alone.", "In the small supercell, one k-point leaves a force of up to 0.47 eV/Å in r²SCAN on the structure that was relaxed with several. So the defect feels its periodic images strongly there, and the other methods' differences from r²SCAN are less sure.", "The pure crystal's own force constants and scattering rates were calculated once beforehand, in 80 core-hours, which the runs below leave out.", "VASP prints its BRMIX warning once in a charged cell's first, rough run, since that starts from neutral atoms' density. That one is harmless."], "on r²SCAN": ["The guest is held so loosely that it would move by 0.19 Å (root mean square) along its softest direction at 300 K, against 0.06 Å in the pure crystal. Harmonic force constants describe that poorly, so these values are rough."], "on HSE06": ["The guest is held so loosely that it would move by 0.19 Å (root mean square) along its softest direction at 300 K, against 0.05 Å in the pure crystal. Harmonic force constants describe that poorly, so these values are rough."], "on PBEsol": ["The guest is held so loosely that it would move by 0.21 Å (root mean square) along its softest direction at 300 K, against 0.06 Å in the pure crystal. Harmonic force constants describe that poorly, so these values are rough."]}, "run_times": ["r²SCAN relaxation in VASP, 2 runs (65 to 217 atoms): 597 to 725 s each on 32 vCPUs (AMD EPYC, Intel Xeon).", "r²SCAN relaxation in VASP (65 atoms): 57 s on 16 vCPUs (Intel Xeon).", "r²SCAN force constants in VASP (65 atoms): 2,844 s on 16 vCPUs (AMD EPYC).", "the change in the force constants, and the supercell's stability, 4 runs: 1 to 2 s each on 4 vCPUs (AMD EPYC, Intel Xeon).", "r²SCAN force constants in VASP, 5 runs (217 atoms): 506 to 1,582 s each on 32 vCPUs (AMD EPYC, Intel Xeon).", "the T-matrix, and the Boltzmann equation in phono3py, 3 runs: 298 to 445 s each on 16 vCPUs (AMD EPYC).", "the scattering's phase shifts, for any resonances, 3 runs: 62 s each on 16 vCPUs (AMD EPYC).", "HSE06 relaxation in VASP (65 atoms): 252 s on 16 vCPUs (AMD EPYC).", "HSE06 force constants in VASP, 2 runs (65 atoms): 1,138 to 2,574 s each on 16 vCPUs (AMD EPYC, Intel Xeon).", "PBEsol relaxation in VASP (65 atoms): 60 s on 16 vCPUs (AMD EPYC).", "PBEsol force constants in VASP (65 atoms): 457 s on 16 vCPUs (AMD EPYC)."]}